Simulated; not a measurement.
{"formula": "Ta5Si3", "space_group": "I4/mcm", "property": "electron–phonon coupling and superconductivity", "method": {"name": "Harmonic phonons and their coupling to the electrons by linear response in r²SCAN, without spin–orbit coupling, and then the isotropic Eliashberg equations, with an assumed μ* of 0.13, the conventional value (arXiv:cond-mat/9604124), which we take at the phonons' root mean square energy", "program": "dft", "known_error": "In our tests on 39 superconductors it gave 0.3 to 5.5 times the measured transition temperature, and typically 1.3 times, on 20 its λ was typically 1.5 times the value inferred from experiment, and a few metals that hardly superconduct, or don't, got transitions of up to 12 K."}, "notes": ["The mesh of phonons stands for a supercell 15 Å wide. The electrons' smearing of 0.4 eV, with which the phonons were calculated, can hide a weak charge-density wave. For the sums over the Fermi surface, the phonons and their coupling were interpolated onto a much denser mesh.", "Spin–orbit coupling is left out, which may matter with Ta.", "Our own script gets the gap at 0 K, which is Δ and not 2Δ, from the isotropic transition by Mitrović's fit, the coherence length from that gap, and the penetration depth from λ and the plasma energy, as means over directions for a crystal without defects.", "The remaining notes are on the crystal's structure and ground state.", "A real form can lie above another if it is made at high pressure or temperature. DFT can also misrank two forms, as r²SCAN puts rutile above anatase, and hcp Co above bcc."], "caution": "Some of these results are doubtful; see the notes after them.", "values": {"electron_phonon_coupling_lambda": 0.44, "lambda_by_the_element_that_moves": {"Ta": 0.35, "Si": 0.08}, "three_lowest_branches_share_of_lambda_percent": 16, "most_strongly_coupled_share_of_the_zone_that_gives_half_of_lambda_percent": 46, "superconducting_temperature_K": 0.57, "superconducting_temperature_at_other_mu_star_K": {"0.10": 1.2, "0.16": 0.23}, "superconducting_temperature_anisotropic_K": 0.62, "superconducting_temperature_by_mcmillans_formula_K": 0.65, "superconducting_temperature_by_allen_and_dynes_formula_K": 0.66, "superconducting_gap_meV": 0.087, "london_penetration_depth_nm": 95, "coherence_length_nm": 510, "sommerfeld_coefficient_with_phonon_enhancement_mJ_per_K2_per_mol_of_formula_units": 11, "states_of_both_spins_at_fermi_level_per_eV_per_atom": 0.41, "plasma_energy_eV": 2.5, "root_mean_square_fermi_speed_1e6_m_per_s": 0.3, "coupling_weighted_logarithmic_mean_phonon_energy_meV": 17, "coupling_weighted_root_mean_square_phonon_energy_meV": 21, "lambda_times_mean_square_phonon_energy_meV2": 200, "phonon_energy_below_which_half_of_lambda_lies_meV": 16, "highest_phonon_energy_meV": 51}, "structure": {"cell": {"a": 9.957, "c": 5.094}, "sites": [["Ta", "4b", 0, 0.5, 0.25], ["Ta", "16k", 0.0751, 0.2198, 0], ["Si", "4a", 0, 0, 0.25], ["Si", "8h", 0.1653, 0.6653, 0]], "relaxed_in": "r²SCAN", "starting_structure": "a measured one from the Crystallography Open Database"}, "ground_state": {"method": "r²SCAN", "program": "dft", "energy_above_hull_meV_per_atom": 53, "magnetic_order": "none"}, "notes_on_the_results": {"notes": ["The anisotropic transition temperature is from equations that let the gap vary over the Fermi surface, and follow the density of states away from the Fermi level. At a quarter of that temperature, the middle 90% of the states at the Fermi level have gaps of 0.077 to 0.114 meV, a spread of 41% of their mean. With a transition under 1 K, that spread is unsure, and isn't among the values.", "With an eighth of the points on the mesh for the Fermi surface, λ comes out 3% lower, and the transition within 0.1 K. The density of states on the mesh for the Fermi surface is 3% above the converged one, so λ is probably about as much too high. The figure that is given for the states at the Fermi level is the converged one, and not the mesh's. The phonons' own mesh wasn't refined. The phonons were calculated directly at none of the wavevectors that would double the primitive cell, so an instability there could be missed.", "The remaining notes are on the crystal's structure and ground state.", "The crystal lies 53 meV per atom above another structure of this formula, a measured one (COD 1528331) in space group I4/mcm too but with its atoms arranged differently.", "Spin–orbit coupling takes the ground state's density of states at the Fermi level from 0.42 to 0.33 per eV per atom."]}, "run_times": {"this_property": ["r²SCAN single point, 2 runs (16 atoms): 5 s (45 k-points) and 39 s (360 k-points) on 4 vCPUs (Intel Xeon).", "r²SCAN relaxation (16 atoms, 160 k-points, 2 steps): 22 s on 4 vCPUs (Intel Xeon 6975P-C).", "r²SCAN DFPT electron–phonon coupling with its ground state, Boltzmann resistivity and Eliashberg equations (16 atoms, 6×6×6 k-mesh, 3×3×3 q-mesh, 16×16×16 fine k- and q-mesh): 19 min on 60 vCPUs (AMD EPYC).", "Together these used 19 vCPU-hours."]}}